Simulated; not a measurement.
{"formula": "BaBiAlS4", "space_group": "P2_1/m", "property": "Seebeck coefficient against doping and temperature", "of": {"carriers": "electrons"}, "method": {"name": "Boltzmann equation at a constant relaxation time, on HSE06's bands with spin–orbit coupling, as our own script fitted them to its levels and r²SCAN's", "program": "The DFT code and BoltzTraP2 26.3.1", "known_error": "In our only tests with gaps over 1 eV in r²SCAN, on three oxides and TiCoSb, whose gaps reach 2.2 eV, it fell short of all 14 measured coefficients, typically by a third. Our checks add no k-points between the lines that a note describes, so a value can occasionally be off by several times what they show, above all where many bands cross near an edge, as in a supercell."}, "notes": ["Each mass is that of one parabolic band with as many electrons and the same conductivity or Seebeck coefficient.", "The values without an axis are for grains of all orientations side by side. In so low a symmetry the axes are the conductivity's principal ones, which are found anew at each doping and temperature.", "While one sign of carrier conducts, the coefficient depends on how the relaxation time changes with energy, and not on its length. The second set of values has scattering in proportion to the density of states, which in doped crystals missed measurements by more, nearly always falling short, and sometimes had the wrong sign.", "The highest power factor is sought among the dopings of 10¹⁷ to 10²¹ per cm³ that give the coefficient the carriers' own sign, and leave the Fermi level within 0.5 eV of the gap.", "Doping only moves the Fermi level in the static crystal's bands, which is crude at 10²¹ per cm³. Phonon drag and polarons are left out, and whether the crystal can be so doped or so heated isn't calculated.", "The remaining notes are on the crystal's structure and ground state.", "Without spin–orbit coupling, the gap in r²SCAN+rVV10 of a compound of Pb, Bi or Po can be far wider than the real one, as it is in PbTe and Bi₂Te₃.", "With spin–orbit coupling a gap in r²SCAN+rVV10 is usually too narrow, so it needn't be nearer the real one than the gap without."], "structure": {"cell": {"a": 6.646, "b": 6.741, "c": 8.441, "beta": 108.15}, "sites": [["Ba", "2e", 0.2356, 0.25, 0.4417], ["Bi", "2e", 0.2744, 0.25, 0.9698], ["Al", "2e", 0.7321, 0.25, 0.8178], ["S", "2e", 0.9217, 0.25, 0.644], ["S", "2e", 0.9395, 0.25, 0.0824], ["S", "4f", 0.4943, 0.0055, 0.2277]], "relaxed_in": "r²SCAN+rVV10", "starting_structure": "a calculated one from the Alexandria database"}, "values": {"net_doping_per_cm3": [1e+18, 1e+19, 1e+20, 1e+21], "seebeck_coefficient_microvolt_per_K": {"300 K": [-684, -486, -291, -105], "600 K": [-744, -545, -347, -148], "900 K": [-774, -576, -377, -178]}, "seebeck_coefficient_with_scattering_by_density_of_states_microvolt_per_K": {"300 K": [-600, -403, -215, -76], "600 K": [-723, -525, -330, -158], "900 K": [-787, -588, -392, -207]}, "seebeck_coefficient_by_axis_microvolt_per_K": {"best conducting": {"300 K": [-690, -492, -298, -116], "600 K": [-758, -560, -362, -166], "900 K": [-788, -590, -392, -193]}, "second": {"300 K": [-695, -497, -301, -108], "600 K": [-740, -541, -342, -138], "900 K": [-760, -561, -362, -158]}, "third": {"300 K": [-662, -464, -267, -73], "600 K": [-714, -515, -316, -115], "900 K": [-754, -555, -357, -162]}}, "conductivity_over_relaxation_time_1e18_per_ohm_m_s": {"300 K": [0.013, 0.13, 1.2, 10], "600 K": [0.0086, 0.086, 0.85, 7.2], "900 K": [0.0068, 0.068, 0.67, 6.0]}, "conductivity_over_relaxation_time_by_axis_1e18_per_ohm_m_s": {"best conducting": {"300 K": [0.018, 0.18, 1.7, 14], "600 K": [0.013, 0.13, 1.3, 11], "900 K": [0.011, 0.11, 1.1, 9.9]}, "second": {"300 K": [0.011, 0.11, 1.1, 9.7], "600 K": [0.0079, 0.079, 0.78, 6.7], "900 K": [0.006, 0.06, 0.59, 5.1]}, "third": {"300 K": [0.0095, 0.094, 0.9, 6.1], "600 K": [0.0051, 0.051, 0.49, 3.7], "900 K": [0.0035, 0.035, 0.34, 2.8]}}, "fermi_level_above_the_conduction_band_bottom_eV": {"300 K": [-0.14, -0.08, -0.02, 0.06], "600 K": [-0.34, -0.22, -0.1, 0.03], "900 K": [-0.56, -0.38, -0.2, 0.0]}, "conductivity_mass_in_electron_masses": {"300 K": [2.2, 2.2, 2.3, 2.8], "600 K": [3.3, 3.3, 3.3, 3.9], "900 K": [4.2, 4.2, 4.2, 4.7]}, "seebeck_mass_in_electron_masses": {"300 K": [4.4, 4.4, 4.4, 3.8], "600 K": [3.5, 3.5, 3.4, 3.0], "900 K": [2.9, 2.9, 2.9, 2.6]}, "highest_power_factor_over_relaxation_time_1e10_W_per_m_K2_s": {"300 K": 15, "600 K": 17, "900 K": 19}, "doping_at_that_power_factor_per_cm3": {"300 K": 4e+20, "600 K": 6e+20, "900 K": 9e+20}, "seebeck_coefficient_at_that_power_factor_microvolt_per_K": {"300 K": -176, "600 K": -192, "900 K": -192}, "gap_of_these_bands_eV": 2.36}, "ground_state": {"method": "r²SCAN+rVV10", "program": "dft", "energy_above_hull_meV_per_atom": 58, "magnetic_order": "none"}, "notes_on_the_results": {"notes": ["The bands are r²SCAN's, corrected by a fit to HSE06's own levels at 38 k-points. Near the edges the fit misses a point that is left out of it by about 6 meV, on average.", "The bands have a gap of 2.36 eV, against a gap of 1.87 eV in r²SCAN with spin–orbit coupling.", "Within 0.3 eV of their bottom, the conduction bands have minima at a point near k = (0, 0.3, 0.5) (2 valleys), at a point near k = (0.32, 0.35, 0.1) (4 valleys, 0.04 eV higher) and at the zone-boundary point k = (0.5, 0, −0.5) (one valley, 0.07 eV higher). Here k is in the reciprocal axes of the conventional cell. Valleys with a barrier of under 15 meV between them count as one. Where two bands cross, the interpolation can make the crossing look like a valley.", "The sums count the calculated bands' states within 1.2 eV of the band edges, with BoltzTraP2's limit on the Fermi function's argument (fd._FD_XMAX) set to 60. For the second set, our script finds the mean squared velocity at each energy in bins of 0.005 meV, on up to eight randomly shifted k-meshes.", "BoltzTraP2 interpolated the bands from 4,169 k-points that symmetry leaves distinct, and misses further points near the edges by about 1 meV. The crystal's lattice planes lie up to 8.0 Å apart, so each k-point near a band edge was put on a line of 16 across the zone, at right angles to those planes. As a check, the sums were repeated with lines of half as many, and with a Fourier series that is smoother from one line to the next, each time with other random shifts. That changes the given tables of Seebeck coefficients and conductivities by 2% or less, with a coefficient's size taken as at least 86 μV/K and at most 500."]}, "run_times": {"this_property": ["r²SCAN single point (14 atoms, 24 k-points): 10 s on 4 vCPUs (AMD EPYC).", "r²SCAN single point (14 atoms, 120 k-points): 9 s on 16 vCPUs (AMD EPYC).", "r²SCAN single point with band energies, 2 runs (14 atoms, 24 k-points): 7 s (bands at 47 k-points) and 12 s (bands at 85 k-points) on 16 vCPUs (AMD EPYC).", "r²SCAN single point with band energies (14 atoms, 24 k-points, bands at 34 k-points): 22 s on 4 vCPUs (AMD EPYC).", "r²SCAN+SOC single point with band energies, 9 runs (14 atoms, 24 k-points): from 14 s (bands at 6 k-points) to 91 s (bands at 94 k-points) on 16 vCPUs, summing to 6.2 min.", "Gaussian-process model of a hybrid's correction to the bands, 3 runs: 2 to 4 s each on 4 vCPUs (Intel Xeon), summing to 9 s.", "HSE06+SOC single point with band energies, 2 runs (14 atoms, 12 k-points, light settings): 1.9 min (bands at 14 k-points) and 3.0 min (bands at 18 k-points) on 16 vCPUs.", "r²SCAN+SOC single point with band energies, 28 runs (14 atoms, 24 k-points): from 56 s to 5.2 min (both of those: bands at 132 k-points) on 16 vCPUs (Intel Xeon), summing to 62 min.", "BoltzTraP2, band interpolation and Boltzmann transport (14 atoms, 12 bands, 4,169 irreducible k-points): 4.9 min on 16 vCPUs (AMD EPYC).", "BoltzTraP2, band interpolation and Boltzmann transport, 2 runs (14 atoms, 12 bands): 1.9 min (2,093 irreducible k-points) and 2.1 min (4,169 irreducible k-points) on 4 vCPUs.", "BoltzTraP2, band interpolation and search for valleys (14 atoms, 12 bands, 480 irreducible k-points): 18 s on 4 vCPUs (AMD EPYC).", "Together these used 21 vCPU-hours."]}}